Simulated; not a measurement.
{"formula": "GaUCl5", "space_group": "C2/c", "property": "band gap", "method": {"name": "HSE06, without phonons or spin–orbit coupling", "program": "dft", "known_error": "We have no test on such magnets, and in our tests on four magnetic dioxides of actinides HSE06 missed the measured gap by 0.3 eV on average."}, "notes": ["Spin–orbit coupling, which is left out, splits a partly filled f shell, and may change this gap markedly.", "Coordinates of k are in the reciprocal axes of the conventional cell.", "The remaining notes are on the crystal's structure and ground state.", "The ground state's moments on uranium are the spins alone, without the orbital moments that spin–orbit coupling brings. The real moments on uranium, and their order, may be quite different, or they may vanish.", "r²SCAN+U can choose the wrong magnetic order, or give one to a crystal that really has none."], "caution": "The crystal's structure or ground state is in some doubt; see the notes after the results.", "values": {"band_gap_eV": 2.95, "gap_type": "direct", "valence_top_at": "zone-boundary point k = (1, 0, 0)", "conduction_bottom_at": "zone-boundary point k = (1, 0, 0)", "least_direct_gap_eV": 2.95, "band_gap_with_spin_orbit_eV": null, "sizes_of_the_largest_moments_within_atomic_spheres_μB": {"U": 1.86}}, "structure": {"cell": {"a": 11.837, "b": 8.501, "c": 10.355, "beta": 114.9}, "sites": [["Ga", "4e", 0, 0.4945, 0.25], ["U", "4a", 0, 0, 0], ["Cl", "4e", 0, 0.1061, 0.25], ["Cl", "8f", 0.0731, 0.2833, 0.9704], ["Cl", "8f", 0.2271, 0.089, 0.6378]], "relaxed_in": "r²SCAN+U (U = 1 eV on uranium)", "starting_structure": "a calculated one from the Alexandria database"}, "ground_state": {"method": "r²SCAN+U", "program": "dft", "energy_above_hull_meV_per_atom": 160, "band_gap_eV": 1.71, "band_gap_with_spin_orbit_eV": 1.63, "magnetic_order": "ferromagnetic", "kind_of_order_is_decided_in_this_method": false}, "notes_on_the_results": {"notes": ["Both edges belong to the majority spin.", "HSE06 with spin–orbit coupling isn't set up here for magnets. The change that the coupling makes in r²SCAN+U would leave a gap of 2.87 eV, but what it does to this partly filled shell there needn't hold in HSE06.", "The remaining notes are on the crystal's structure and ground state.", "The magnetic order is undecided, since the lowest states are too close to rank with confidence.", "The gap depends on the order: in r²SCAN+U and on the same k-points, another state, with opposed spins and no net moment, has a gap that is 0.08 eV wider."]}, "run_times": {"this_property": ["HSE06 single point with band energies, 2 runs (14 atoms, 18 k-points, bands at 4 k-points, spin-polarised): 18 to 37 min each on 16 vCPUs (Intel Xeon).", "PBEsol+U single point, 2 runs (14 atoms, 9 k-points, spin-polarised): 18 s to 3.2 min each on 4 vCPUs (Intel Xeon).", "PBEsol+U search for the lowest filling of the orbitals (14 atoms, 9 k-points, spin-polarised, light settings): 4.8 min on 4 vCPUs (Intel Xeon).", "Together these used 15 vCPU-hours."]}}